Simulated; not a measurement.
{"formula": "Ca3WO6", "space_group": "P2_1/c", "property": "point defect", "of": {"defect": "N on O's site", "site": ["O", "4e", 0.2609, 0.7251, 0.4279]}, "method": {"name": "HSE06 supercell at one k-point, with the atoms relaxed from where r²SCAN left them after a search in PBEsol, and corrected for its size, with r²SCAN's changes of energy in a larger supercell of 200 atoms", "program": "VASP 6.6.1, with our DFT code for the band gap and the permittivities, and pydefect 0.10.1 for the correction", "known_error": "Only two deep acceptors' levels were checked, which were 0.06 and 0.13 eV deeper than measured; those tests had no larger supercell and no relaxation in the hybrid."}, "notes": ["No charge more positive than +3 was calculated, though it may reach one, so a level may be missing. Each charge's spin was chosen at a k-point that splits degenerate levels, and in PBEsol unless another came close there, so a higher one may be the true one. Only the nearest neighbours are listed, so longer bonds may be left out. An element's sites are numbered in the order in which the structure lists them.", "In such a compound of W, HSE06's gap may be too wide as well as too narrow, and the levels' depths err with it.", "The remaining notes are on the crystal's structure and ground state.", "A real form can lie above another if it is made at high pressure or temperature. DFT can also misrank two forms, as r²SCAN puts rutile above anatase, and hcp Co above bcc.", "In a wide-gap oxide of Ti, V, Nb, Ta, Mo or W, the gap in r²SCAN is typically 0 to 15% below the measured edge of absorption, by our tests."], "caution": "Some of these results are doubtful; see the notes after them.", "values": {"host_band_gap_eV": 4.74, "stable_charges": null, "transition_levels": [{"charges": "+3/+2", "above_valence_band_eV": 1.85, "below_conduction_band_eV": 2.89}, {"charges": "+2/-1", "above_valence_band_eV": null, "below_conduction_band_eV": null}]}, "structure": {"cell": {"a": 5.527, "b": 5.814, "c": 9.693, "beta": 124.47}, "sites": [["Ca", "2a", 0, 0, 0], ["Ca", "4e", 0.2265, 0.0586, 0.7431], ["W", "2d", 0.5, 0, 0.5], ["O", "4e", 0.1658, 0.1755, 0.4496], ["O", "4e", 0.2609, 0.7251, 0.4279], ["O", "4e", 0.3912, 0.0545, 0.2753]], "relaxed_in": "r²SCAN", "starting_structure": "a measured one from the Crystallography Open Database"}, "ground_state": {"method": "r²SCAN", "program": "our DFT code", "energy_above_hull_meV_per_atom": 8, "magnetic_order": "none"}, "notes_on_the_results": {"notes": ["Charges from +3 to −1 were calculated, in a supercell of 80 atoms whose images lie 11.1 Å apart. There, at one mean-value k-point, away from Γ, VASP relaxed 115 defect structures with PBEsol, and then, with r²SCAN, the best at each charge that the defect held. A relaxation stops, often at its first step in the second functional, once it is predicted to gain under 4 meV more in the first or 8 meV in the second, and that gain is counted. One that runs out of steps may have up to 50 meV left. The size correction (after Kumagai and Oba) uses a static permittivity of 19 to 33 by axis. Each of three sites of O had its own search through the charges. The numbers here are for the site O2, on which the defect costs least in r²SCAN, to within 0.05 eV, at a charge of +2.", "VASP then relaxed the perfect cell and five of the defect's structures in HSE06, on the same lattice. The perfect cell's atoms moved by up to 0.01 Å, which gained 0.06 eV, and the defect's structures were given the same moves beforehand. The valence-band top is the perfect cell's highest level, moved by r²SCAN's step from its k-point to the true top. The gap of 4.74 eV is HSE06's by our DFT code on r²SCAN's structure, plus the 0.06 eV by which relaxing widened it at the cell's k-point. These values leave out spin–orbit coupling, which narrows the ground state's gap by 0.07 eV.", "The study in r²SCAN has these doubts. The closed shell at a charge of +1 came out unstable beside a stable open one, from whose structure it wasn't started. So a lower form or spin of it may have been missed, and its energy and levels aren't settled. That charge may be the lowest in mid-gap, so the energy there isn't settled. The hybrid started only from its structures, so a level beside a charge of +1 isn't settled here either.", "With r²SCAN, VASP also relaxed the states that are stable or nearly so in a larger supercell, of 200 atoms whose images lie 14.8 Å apart, and corrected them likewise. That changed their energies by +0.11 eV at +3, +0.11 eV at +2, +0.03 eV at +1, 0.00 eV at 0 and −0.02 eV at −1. HSE06 wasn't run in that cell, and its energies at those charges are given the same changes.", "As the Fermi level rises through the gap, the defect's charge seems to go from +3 to +2, then −1. (+3/+2) lies 1.85 eV above the valence-band top and 2.89 eV below the conduction-band bottom. (+2/−1) isn't settled, and came out 2.03 eV above the valence-band top and 2.70 eV below the conduction-band bottom. It takes more than one electron at once (negative U), and there the charge +1 lies 0.08 eV higher and 0 lies 0.19 eV higher.", "Counting from the valence-band top, the study from r²SCAN's energies, in HSE06's gap of 4.68 eV on r²SCAN's structure, has (+3/+2) at 1.78 eV; (+2/−1) at 1.95 eV. Not all of that study's levels are settled.", "At a charge of −1, it has 1 W at 1.78 Å and 2 Ca at 2.36 to 2.39 Å, where O had 1 W at 1.93 Å and 2 Ca at 2.33 to 2.36 Å. At a charge of +2, with one unpaired electron and 85% of the atoms' spin on one N and one O, it has 1 O at 1.37 Å and 1 Ca at 2.37 Å, where O had 1 W at 1.93 Å and 2 Ca at 2.33 to 2.36 Å (of which 1 Ca is now 2.54 Å away and 1 W is now 2.21 Å away), and lies 0.5 Å off the site, and one O atom has moved 1.3 Å towards the defect's site. At a charge of +3, with two unpaired electrons and 90% of the atoms' spin on one N and one O, it has 1 O at 1.25 Å and 1 Ca at 2.47 Å, where O had 1 W at 1.93 Å and 2 Ca at 2.33 to 2.36 Å (of which 1 Ca is now 2.58 Å away and 1 W is now 2.47 Å away), and lies 0.6 Å off the site, and one O atom has moved 1.3 Å towards the defect's site.", "At a charge of +1 it can rearrange, but the best such structure that was found misses being stable by 0.08 eV where it comes nearest: it has 1 O at 1.52 Å, 1 W at 1.93 Å and 1 Ca at 2.45 Å, where O had 1 W at 1.93 Å and 2 Ca at 2.33 to 2.36 Å (of which 1 Ca is now 2.96 Å away), and lies 0.7 Å off the site.", "The defect's own relaxation in HSE06 gained 0.06 eV at +3, 0.02 eV at +2, 0.01 eV at +1, 0.01 eV at 0 and 0.01 eV at −1.", "The following capture's numbers are only for information, and aren't settled, since one of its two states isn't counted as stable. At a charge of 0 the defect can capture an electron from the conduction-band bottom, which frees 2.90 eV. The atoms then move, by 3.8 amu^½ Å in mass-weighted distance, and give 1.64 eV to phonons, so the emission peaks at 1.26 eV. Of that relaxation, 0.37 eV is the correction for the cell's size, mostly for the ions' polarisation beyond it. The motion and its forces are only those within the cell. By the forces that set off that motion, the phonons' mean energy is 54 meV, and so the Huang–Rhys factor is 31. That makes the band 0.70 eV wide at half its height in the cold, and 0.79 eV at 300 K. The two states' parabolas cross 0.24 eV up, which is the classical barrier to capture without light. Any error in HSE06's gap passes into these energies. This capture is at the level (0/−1), 1.84 eV above the valence-band top and 2.90 eV below the conduction-band bottom. That isn't among the levels above, since the state at a charge of 0 misses being stable by 0.19 eV where it comes nearest. In that state, with one unpaired electron and 63% of the atoms' spin on one N, it has 1 W at 1.96 Å and 2 Ca at 2.41 to 2.44 Å, where O had 1 W at 1.93 Å and 2 Ca at 2.33 to 2.36 Å.", "At a charge of +3 at least one starting structure didn't settle, or rearranged the whole cell, and is left out.", "The levels on the other sites are only for information, and are from r²SCAN's energies in the first supercell, counted from HSE06's valence-band top. On O1 it costs 0.05 eV more in mid-gap, and has (+3/+2) at 1.68 eV; (+2/+1) at 1.93 eV; (+1/−1) at 1.94 eV. On O3 it costs 0.11 eV more in mid-gap, and has (+3/+2) at 1.83 eV; (+2/+1) at 1.84 eV; (+1/0) at 1.88 eV; (0/−1) at 1.98 eV.", "The remaining notes are on the crystal's structure and ground state.", "The crystal lies 8 meV per atom above another structure of this formula, one from the Materials Project in space group R-3."]}, "run_times": {"this_property": ["Our DFT code, r²SCAN single point (20 atoms, 36 k-points): 11 s on 4 vCPUs (Intel Xeon Platinum 8488C).", "Our DFT code, HSE06 single point with band energies (20 atoms, 24 k-points, bands at 6 k-points): 92 s on 16 vCPUs (Intel Xeon).", "Our DFT code, r²SCAN single point with band energies (20 atoms, 72 k-points, bands at 4 k-points): 17 s on 4 vCPUs (Intel Xeon).", "Our DFT code, r²SCAN DFPT Γ-point phonons, permittivity and Born charges with their ground state (20 atoms, 36 k-points, further k-points of its own for the field's response): 55 s on 16 vCPUs (AMD EPYC).", "pydefect, finite-size charge corrections, 127 runs: 1 to 5 s each on 4 vCPUs, summing to 4.7 min.", "Its runs, timed or not, include those on the perfect crystal, and the semilocal search for the defect's structures."]}}